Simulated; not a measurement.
{"series": "Films of Ni2TaAl (Heusler) with diffuse faces", "what_changes": "the face and the current's direction", "about": "These values are gathered from the members' own records, and the series may have further members that aren't given here. A pair of members is compared in the methods that have both. The methods disagree on it if two put it in opposite orders, each by more than any stated margin, and it's otherwise too close to tell if one is within that margin. Signs are counted likewise. A percentage is null where the mean size is within the margin. Agreement between methods doesn't show that they're right.", "quantities": [{"quantity": "the resistivity at 10 nm and 295 K, in µΩ cm", "methods_and_checks": ["Plane-wave PAW DFT, on perfect crystals, each at its functional's own 0 K lattice. Each film or square line is a flawless single crystal at 295 K, with the bulk's bands, and with walls that are assumed to scatter every electron diffusely. Grain boundaries, liners, surface states and confinement are left out, so the narrowest widths only show that model's limit. It's solved in the relaxation-time approximation, in which each state takes the transport time of the nearest patch of the Fermi surface in the bulk's full Boltzmann solution for scattering by phonons. A mean is over 192 evenly spread orientations, as for long grains in series. This model passed its lab check on elemental metals' films. With diffuse faces the main method differed from 16 measured rises in resistivity of thin single-crystal films, of 6 elemental metals and nearly all from one laboratory, by 39% on average (12 too low), where our limit for passing is 50%, and gave about half of the one magnet's. It differed from 12 less certain values by a factor of 1.5 on average. An earlier study of this model missed a stricter limit on more films. Lines are unchecked. No compound has a firm check. The indices count a conventional cell whose a, b and c are 5.94, 5.94 and 5.94 Å. Its lattice has imaginary harmonic phonons at 295 K in r²SCAN, PBEsol and r²SCAN with spin–orbit coupling, of up to 3.6i meV. Whether the real crystal keeps this structure wasn't calculated."], "members": [{"member": "(001), with the current along [110]", "RPBE": 66.2}, {"member": "(001), with the current at right angles to [110]", "RPBE": 66.2}, {"member": "(110), with the current along [1-10]", "RPBE": 69.6}, {"member": "(110), with the current at right angles to [1-10]", "RPBE": 66.1}, {"member": "(111), with the current along [10-1]", "RPBE": 69.0}, {"member": "(111), with the current at right angles to [10-1]", "RPBE": 69.0}]}]}